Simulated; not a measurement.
{"formula": "Bi4Ge3O12", "space_group": "I-43d", "property": "surface energy and band edges", "of": {"face": "(1 0 0)", "termination": "half a plane of Ge, with 2 O at 0.40 Å beneath it as cut"}, "method": {"name": "r²SCAN on a slab, with HSE06 for the band edges that are marked so", "program": "dft", "known_error": "In our tests on ten faces, ionisation energies were on average 0.4 eV off in HSE06 and 0.8 in r²SCAN, and up to 1.1 and 1.7 too low (MgO), and seven faces' affinities 0.3 and 0.4 eV off on average, and up to 0.9 and 1.2; the surface energy is untested."}, "notes": ["The band edges are the crystal's own, and leave out the face's states in the gap.", "The cut leaves half of one plane on each side, and a face that ends in a whole plane can have very different values.", "The cut breaks 7.2 Bi–O (2.18 to 2.61 Å) and 3.6 Ge–O (1.75 Å) bonds per nm², for the two new faces together.", "The slab is bare and stoichiometric. A learned potential (PET-OMat) chose its cut and starting positions, from which r²SCAN relaxed it, with its middle held. A reconstruction may have been missed.", "The remaining notes are on the crystal's structure and ground state.", "With spin–orbit coupling a gap in r²SCAN is usually too narrow, so it needn't be nearer the real one than the gap without."], "caution": "Some of these results are doubtful; see the notes after them.", "structure": {"cell": {"a": 10.543}, "sites": [["Bi", "16c", 0.0865, 0.0865, 0.0865], ["Ge", "12a", 0.375, 0, 0.25], ["O", "48e", 0.0383, 0.1237, 0.6804]], "relaxed_in": "r²SCAN", "starting_structure": "a measured one from the Crystallography Open Database", "slab": {"atoms": 114, "thickness_A": 15.8, "surface_cell": {"a": 10.54, "b": 10.54, "gamma": 90.0}}}, "values": {"surface_energy_J_per_m2": 1.01, "ionisation_energy_eV": 6.55, "electron_affinity_eV": 2.37, "ionisation_energy_hse06_eV": 7.05, "electron_affinity_hse06_eV": 2.09, "gap_at_face_eV": 2.78, "filled_surface_states_above_valence_top_eV": 0.47, "empty_surface_states_below_conduction_bottom_eV": 0.93, "tensile_surface_stress_averaged_over_directions_N_per_m": -0.6, "outer_atoms_move_out_from_slab_middle_A": {"Ge": -0.17}}, "ground_state": {"method": "r²SCAN", "program": "dft", "energy_above_hull_meV_per_atom": 0, "magnetic_order": "none"}, "notes_on_the_results": {"notes": ["Relaxing forms new Ge–O bonds of 1.74 Å in place of severed ones.", "It moves Ge atoms by up to 2.6 Å, so the values are of a face that has rearranged, and may no longer end as it was cut.", "The face's states suggest that broken Ge–O bonds are left dangling, and a face that rebonds can have a far lower energy and other band edges.", "The values leave out spin–orbit coupling, which takes the crystal's gap from 4.18 to 3.71 eV, and can move both band edges.", "Another cut of this face gives 0.96 J/m².", "The remaining notes are on the crystal's structure and ground state.", "The ground state's band edges weren't searched for again with spin–orbit coupling, so its gap with that may be too wide.", "Without spin–orbit coupling, a wide gap in r²SCAN of an oxide of Bi is typically within about 10% of the measured edge of absorption."]}, "run_times": {"this_property": ["The learned potential PET-OMat, first guess at the structure, which DFT may not use (38 atoms): 11 s on 4 vCPUs (Intel Xeon).", "The learned potential PET-OMat, screening and relaxations of candidate slabs, 6 runs: from 7 s (at most 128 atoms) to 6.9 min (at most 200 atoms, 5 faces) on 16 vCPUs, summing to 21 min.", "r²SCAN relaxation in a fixed cell, 7 runs (cell with vacuum): from 71 s (76 atoms, 4 k-points, 8 steps) to 3.1 min (152 atoms, 2 k-points, 10 steps) on 16 vCPUs (AMD EPYC), summing to 14 min.", "r²SCAN single point, 16 runs: from 26 s (76 atoms, 4 k-points, cell with vacuum) to 13 min (190 atoms, 24 k-points, cell with vacuum) on 16 vCPUs (AMD EPYC), summing to 43 min.", "r²SCAN single point, 5 runs (38 atoms): from 28 s (20 k-points) to 2.5 min (66 k-points) on 4 vCPUs (AMD EPYC), summing to 5.7 min.", "r²SCAN single point, 2 runs (228 atoms, 24 k-points, cell with vacuum): 25 to 29 min each on 32 vCPUs (Intel Xeon).", "r²SCAN single point with band energies, 3 runs (114 atoms, cell with vacuum): from 2.3 min (4 k-points, bands at 12 k-points) to 3.9 min (9 k-points, bands at 14 k-points) on 16 vCPUs (AMD EPYC), summing to 8.6 min.", "r²SCAN single point with band energies, 2 runs (38 atoms, bands at 1 k-point): 15 s (2×2×2 k-mesh) and 23 s (3×3×3 k-mesh) on 4 vCPUs (AMD EPYC).", "HSE06 single point with band energies (38 atoms, 2×2×2 k-mesh, bands at 2 k-points): 55 s on 16 vCPUs (AMD EPYC).", "HSE06 single point, 3 runs (76 atoms, 4 k-points, cell with vacuum): 21 to 34 min each on 32 vCPUs (AMD EPYC), summing to 82 min.", "Together these used 96 vCPU-hours.", "These runs were for 6 cuts of its faces together."]}}